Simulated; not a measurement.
{"formula": "IrBe5", "space_group": "F-43m", "property": "plasma frequency and Fermi velocity", "method": {"name": "r²SCAN", "program": "The DFT code and BoltzTraP2 26.3.1", "known_error": "In our tests on 28 metals, its plasma frequencies missed the measured ones by 13% in the median and were mostly too high, most of all in the magnets Fe and FeSn, at 1.7 and 2.6 times the measured."}, "notes": ["BoltzTraP2 interpolated the bands from 145 irreducible k-points. The sums over the Fermi surface are at 300 K, without spin–orbit coupling. The plasma frequency is Drude's, unscreened. All electrons are taken to have one mean free path λ, which isn't calculated. Correlations that make electrons heavier are left out."], "structure": {"cell": {"a": 5.933}, "sites": [["Ir", "4a", 0, 0, 0], ["Be", "4c", 0.25, 0.25, 0.25], ["Be", "16e", 0.6252, 0.6252, 0.6252]], "relaxed_in": "r²SCAN", "starting_structure": "a calculated one, made by putting other elements into a structure from the Materials Project or the Crystallography Open Database and relaxing it with the learned potential PET-OMat"}, "values": {"plasma_frequency_eV": 6.03, "rms_fermi_velocity_1e5_m_per_s": 6.29, "resistivity_times_mean_free_path_1e-16_ohm_m2": 9.18}, "ground_state": {"method": "r²SCAN", "program": "dft", "energy_above_hull_meV_per_atom": 0, "magnetic_order": "none"}, "notes_on_the_results": {"notes": ["On their own k-mesh, these sums have 0.31 states per eV and atom at the Fermi level."]}, "run_times": {"this_property": ["r²SCAN single point with band energies, 3 runs (6 atoms, 1,024 k-points): from 4 s (bands at 145 k-points) to 15 s (bands at 320 k-points) on 4 vCPUs, summing to 25 s.", "BoltzTraP2, band interpolation and Boltzmann transport, 2 runs (6 atoms, 3 bands): 6 s (56 irreducible k-points) and 6 s (145 irreducible k-points) on 4 vCPUs (AMD EPYC).", "Together these used 2.5 vCPU-minutes."]}}